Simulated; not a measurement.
{"formula": "Tl2CdSnSe4", "space_group": "I-42m", "property": "an insulator's band gap by Slater's half-occupation idea, a semilocal stand-in for GW", "method": {"name": "the DFT-1/2 method, starting from the crystal as relaxed in r²SCAN+rVV10", "program": "VASP 6.6.1; Quantum ESPRESSO 7.5 for the free atoms' tabulated potentials", "run_in": "PBEsol-1/2", "in_general": "Ferreira, Marques and Teles's method (2008) adds to PBEsol the change in an atom's potential on losing half an electron, cut off to give the widest gap. It is self-consistent, without spin–orbit coupling. Against Tran and Blaha's measured gaps (2017), ours average 0.3 eV too wide for 32 semiconductors (at worst 1.0), and too narrow for five wide-gap oxides (0.5), seven wide-gap halides (1.0), and copper(I) oxide and halides (0.9). Quantum ESPRESSO's atomic code gives that change in the potential, and VASP the levels. Our own scripts trim the change, add it to the PAW data, choose the shells and radii, and find the band edges.", "caveats": ["Its base functional and its rule for d shells were kept here partly because the alternatives overshot measured gaps further, and this crystal may have been among those compared."]}, "caution": "Some of these results are doubtful; see the notes after them.", "structure": {"cell": {"a": 8.045, "c": 6.885}, "sites": [["Tl", "4c", 0, 0.5, 0], ["Cd", "2a", 0, 0, 0], ["Sn", "2b", 0, 0, 0.5], ["Se", "8i", 0.1739, 0.1739, 0.2655]], "relaxed_in": "r²SCAN+rVV10", "starting_structure": "a calculated one, made by putting other elements into a structure from the Materials Project or the Crystallography Open Database and relaxing it with the learned potential PET-OMat"}, "values": {"band_gap_in_PBEsol-1/2_in_eV": 1.73, "excess_of_the_least_direct_gap_over_the_band_gap_in_PBEsol-1/2_in_eV": 0.16}, "notes_on_the_results": {"notes": ["Band gap in PBEsol-1/2, by VASP, on the structure that r²SCAN+rVV10 gave: 1.73 eV, indirect, from the zone-boundary point k = (1, 0, 0) to a point near k = (0.5, 0.5, 0.29). The least direct gap is 1.89 eV, at a point near k = (1, 0, 0.08). Here k is in the reciprocal axes of the conventional cell.", "In plain PBEsol, the valence top's projection on the atoms' orbitals is 62% Se p and 35% Tl s. Half an electron was taken from each of Se 4p and Tl 6s.", "The radii were scanned on a coarser k-mesh, where plain PBEsol gives a gap of 0.50 eV. Each shell was scanned with the other kept shells corrected. With Se 4p's potential cut off at 1.57, 1.83 and 2.15 Å, the gap is 1.55, 1.73 and 1.64 eV, against 0.69 without it, so 1.88 Å was taken, at the peak of a curve through those. With Tl 6s's potential cut off at 1.29, 1.52 and 1.77 Å, the gap is 1.58, 1.73 and 1.58 eV, against 1.28 without it, so 1.51 Å was taken, at the peak of a curve through those.", "With the correction, the projection is 64% Se p and 33% Tl s at the valence top, and 40% Se p and 37% Sn s at the conduction bottom. Both edges have much Se p in them. The correction lowers all of a shell's orbitals alike, so the method is unreliable for such a gap.", "Band gap in r²SCAN+rVV10 itself, by our DFT code in the ground state: 0.92 eV, direct, at the zone-boundary point k = (1, 0, 0)."], "on_the_method": {"caveats": ["With the correction, the projection is 64% Se p and 33% Tl s at the valence top, and 40% Se p and 37% Sn s at the conduction bottom. Both edges have much Se p in them. The correction lowers all of a shell's orbitals alike, so the method is unreliable for such a gap."]}}, "run_times": {"this_calculation": ["VASP, PBEsol-1/2 ground state and band-edge search, with the coarser runs that choose the correction (8 atoms, 5×5×5 k-mesh): 8.9 min on 16 vCPUs (AMD EPYC)."]}}